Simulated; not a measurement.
{"formula": "Sr2GaBr", "space_group": "P2_1/m", "property": "electric field gradients and quadrupole couplings", "method": {"name": "r²SCAN+rVV10", "program": "dft", "known_error": "In our tests on 74 crystals, 83 quadrupole couplings of various elements lay typically 10% from the measured ones, and within 25% four times in five, though small ones can be far off."}, "notes": ["The gradients are for atoms at rest. Vzz is the tensor's principal value of largest size. A coupling is the size of eQVzz/h, for the isotope's tabulated quadrupole moment Q (Stone, IAEA, INDC(NDS)-0833, 2021). A site's number counts its element's sites in the structure's order."], "caution": "Some of these results are doubtful; see the notes after them.", "structure": {"cell": {"a": 6.324, "b": 4.451, "c": 9.137, "beta": 101.77}, "sites": [["Sr", "2e", 0.1705, 0.25, 0.1503], ["Sr", "2e", 0.312, 0.25, 0.6997], ["Ga", "2e", 0.6281, 0.25, 0.042], ["Br", "2e", 0.7753, 0.25, 0.5792]], "relaxed_in": "r²SCAN+rVV10", "starting_structure": "a calculated one from the Alexandria database"}, "values": {"sites": {"Sr1": {"Vzz_1e21_V_per_m2": 6.68, "asymmetry": 0.87, "isotope": "87Sr", "quadrupole_coupling_size_MHz": 49.2, "highest_NQR_line_MHz": 7.68}, "Sr2": {"Vzz_1e21_V_per_m2": 7.21, "asymmetry": 0.56, "isotope": "87Sr", "quadrupole_coupling_size_MHz": 53.2, "highest_NQR_line_MHz": 8.63}, "Ga": {"Vzz_1e21_V_per_m2": -5.61, "asymmetry": 0.33, "isotope": "69Ga", "quadrupole_coupling_size_MHz": 23.2, "highest_NQR_line_MHz": 11.8}, "Br": {"Vzz_1e21_V_per_m2": -1.54, "asymmetry": 0.4, "Vzz_axis": "at 43° to its shortest bond (to Sr)", "isotope": "79Br", "quadrupole_coupling_size_MHz": 11.5, "highest_NQR_line_MHz": 5.9}}}, "ground_state": {"method": "r²SCAN+rVV10", "program": "dft", "energy_above_hull_meV_per_atom": 1, "magnetic_order": "none"}, "notes_on_the_results": {"notes": ["By Löwdin's projections, Br's p orbital along the axis of Vzz holds 1.79 electrons, and the two across it 1.80 each on average. These counts move charge from anions to cations, so they compare only between sites with like neighbours, and to about 0.03 electron. In our tests an imbalance of under 0.2 electron followed the gradient poorly.", "At Sr1, Sr2 and Ga, a coarser mesh of k-points may change the gradient by up to a quarter, or by 0.04 × 10²¹ V/m² where it is small.", "Where the asymmetry is near 1, Vzz's sign and axis say little.", "The remaining notes are on the crystal's structure and ground state.", "The ground state's bands, in r²SCAN+rVV10, touch or overlap only slightly, and that functional can close a real gap."]}, "run_times": {"this_property": ["r²SCAN+rVV10 single point with electric field gradients, 2 runs (8 atoms): 19 s (770 k-points) and 22 s (1,560 k-points) on 16 vCPUs (AMD EPYC).", "r²SCAN+rVV10 single point (8 atoms, 336 k-points): 12 s on 16 vCPUs (AMD EPYC).", "Together these used 14 vCPU-minutes."]}}